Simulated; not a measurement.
{"material": "amorphous SiO₂/largely crystalline HfO₂ with an oxide layer of 75% Ti and 25% Hg", "family": "dipole layers between amorphous silica and largely crystalline hafnia", "design": {"dopant": "Ti", "codopant": "Hg", "share": 25}, "added_cations_1e14_per_cm2": {"Hg": 1.81, "Ti": 5.44}, "method": "Learned potentials made this structure. NEP89 quenched the two films, and PET-MAD relaxed them, and then, with every mass set to 25 u, melted the middle of the stack at 5000 K, held it at 3200 K for 4.5 ps, cooled it to 1400 K in 9 ps and then to 100 K, and relaxed it. r²SCAN at 500 eV (PAW, Γ point, dipole correction) then relaxed it for up to 12 steps, towards 0.12 eV/Å. Atoms tagged 0 stayed where the potentials put them, and those tagged 2 moved as one body. The undoped stacks' and crystalline oxides' values were calculated beforehand in the DFT code, with the same PAW files. A threshold shift is the vacuum step of a blank, which is the same stack with a layer of HfO₂, less this stack's.", "check_against_measurements": "This method missed its check: for six elements, differences between mean shifts were 0.32 V off, where 0.25 was allowed and predicting no change gives 0.44. That supports a large change's direction, and not its size. The other quantities are unchecked. No measured shift was compared for Hg. Measured with Ti alone, in other stacks: about +0.25 V for 1 nm of its oxide (Maeng et al., Applied Physics Letters 96, 082905, 2010).", "limits": "There is no silicon channel, gate metal or fixed charge, and the layer was put at the interface by hand. The potentials have no explicit long-range electrostatics. PET-MAD's energies favour large dipoles more than r²SCAN's do, so it probably exaggerates differences between layers. The slab's free faces can set its gap. The melt's height is fixed by an assumed volume for each oxide, which the added thickness mostly repeats.", "note": "This is one small glass. Its step scatters from glass to glass by 0.6 to 1.2 V, depending on the layer, so only the mean of many is a prediction. A state's shares are as the DFT code divides it among the atoms, and another division would give other shares.", "zero_of_the_shifts": "The blank only adds HfO₂ to HfO₂, which should shift nothing, yet its vacuum step lies 0.26 ± 0.05 V from that of the stack with no layer, for an unknown cause. So the zero of these shifts is unsure by about that much, and those from the blank were mostly more negative than the measured ones.", "threshold_shift_of_all_cells_V": {"mean": -0.39, "standard_error": 0.068, "cells": 112, "mean_from_the_stack_with_no_layer": -0.12}, "r2SCAN": {"vacuum_step_hafnia_less_silica_eV": -1.351, "slab_gap_eV": 2.899, "highest_filled_state_shares": {"Si": 0.0, "O": 0.7, "Hf": 0.03, "Ti": 0.01, "Hg": 0.26}, "lowest_empty_state_shares": {"Si": 0.0, "O": 0.29, "Hf": 0.05, "Ti": 0.32, "Hg": 0.34}, "threshold_shift_V": -0.67, "largest_force_left_eV_per_angstrom": 0.1, "dopants": {"Hg": {"effective_coordination_number": 5.8, "oxygen_bond_angstrom": 2.816, "share_of_its_oxygens_on_Si": 0.33, "share_of_its_oxygens_on_Hf": 0.58}, "Ti": {"effective_coordination_number": 4.46, "oxygen_bond_angstrom": 1.88, "share_of_its_oxygens_on_Si": 0.09, "share_of_its_oxygens_on_Hf": 0.83}}, "Si_O_Si_bridges": 46, "oxygens_on_one_Si": 4, "O_O_bonds": 1}, "structure_from_the_learned_potentials": {"cell_angstrom": [10.5, 10.5, 29.0], "elements": "Si O O Si O O Si O O O O O O O O O O O Si Si O Si O O O O Si Si O O Si O O Si Si O Si O Si Si O O O O Si Si O O O O O O O Si Si O O O Si Si Si O O Si O O O Si O O O Si O Hf Hf O Hf O O O Hf O O Hf O O O O O O Hf Hf Hf O O O O Hf O Hf Hf O O Hf Hf O O Hf O Hf Hf O Hf O Hf O Hf O O O O O Hf O O Hf O O O Hf O O O O O O O O O O O Hf O Hf O O Ti O O O O Ti Ti O O O Ti O Hg O Ti Ti O O Hg O", "tags": "1101100101110010011011110110010001000101000001111001001000110110100010101112221221122122211212112222111212211222211211112211221211212112212211121111111111111111111111", "positions_angstrom": [[4.197, 10.04, 11.493], [3.62, 6.789, 9.776], [6.627, 9.704, 5.47], [9.912, 1.145, 11.071], [7.798, 6.521, 12.318], [6.718, 4.893, 7.664], [4.509, 2.993, 8.377], [5.894, 2.904, 9.214], [7.6, 8.615, 7.762], [2.53, 2.719, 13.352], [5.271, 6.042, 11.692], [7.12, 9.844, 10.028], [5.556, 5.339, 5.327], [1.045, 4.351, 5.988], [4.031, 9.795, 9.911], [8.348, 3.036, 8.327], [1.243, 9.675, 5.601], [7.333, 4.794, 10.278], [1.073, 6.421, 11.224], [0.204, 8.68, 6.377], [4.203, 8.465, 11.967], [7.108, 10.485, 11.515], [2.983, 0.431, 12.062], [1.052, 7.786, 10.296], [4.457, 6.346, 7.446], [8.35, 1.047, 11.521], [3.932, 6.95, 11.367], [7.862, 9.688, 6.547], [9.864, 2.401, 6.29], [0.866, 5.007, 10.381], [4.021, 10.445, 8.487], [7.293, 3.114, 5.879], [2.915, 6.08, 5.354], [0.885, 3.412, 9.941], [3.371, 5.82, 8.509], [4.822, 3.277, 6.798], [7.117, 3.914, 8.908], [10.39, 10.341, 10.179], [1.555, 5.878, 6.243], [6.805, 6.129, 11.082], [3.652, 4.265, 8.926], [3.831, 10.454, 5.366], [1.917, 5.953, 7.824], [3.85, 1.557, 8.576], [6.113, 4.17, 6.325], [2.044, 1.759, 12.137], [6.67, 7.277, 9.939], [10.42, 6.624, 12.329], [5.545, 0.435, 11.739], [1.891, 1.73, 6.219], [5.171, 9.845, 7.505], [2.088, 2.65, 10.756], [8.015, 0.734, 7.035], [0.844, 2.901, 6.724], [9.113, 6.793, 13.271], [9.223, 9.119, 5.869], [2.683, 10.059, 7.651], [0.941, 3.118, 8.337], [0.013, 8.819, 9.575], [7.592, 8.459, 9.358], [2.395, 0.167, 6.164], [2.529, 6.384, 12.001], [9.173, 8.22, 14.136], [8.362, 2.306, 6.856], [0.496, 1.239, 12.284], [4.749, 7.971, 5.447], [0.517, 7.113, 5.986], [4.431, 6.442, 5.832], [9.09, 8.093, 9.835], [0.293, 8.938, 7.984], [10.036, 2.608, 10.373], [5.069, 9.499, 5.906], [7.352, 9.494, 12.746], [8.94, 3.554, 18.43], [8.924, 0.045, 18.462], [3.631, 8.874, 21.854], [4.749, 7.126, 22.143], [6.114, 0.123, 23.615], [8.795, 10.198, 16.299], [3.63, 5.379, 21.854], [4.746, 0.125, 22.14], [4.9, 3.587, 19.993], [2.387, 7.098, 19.945], [7.412, 8.868, 23.243], [3.631, 1.877, 21.852], [2.442, 8.139, 17.729], [8.882, 5.372, 21.854], [6.158, 1.869, 21.656], [8.556, 0.119, 23.665], [6.861, 7.933, 15.585], [8.948, 7.127, 18.372], [2.164, 8.873, 23.247], [6.448, 5.372, 19.595], [3.307, 3.626, 23.666], [0.462, 3.086, 15.19], [7.43, 3.543, 19.788], [8.556, 3.617, 23.664], [4.746, 3.627, 22.14], [8.561, 7.12, 23.671], [7.409, 1.868, 23.241], [10.387, 8.883, 15.758], [7.489, 7.109, 19.897], [4.05, 7.066, 15.718], [2.161, 1.875, 23.242], [6.313, 8.906, 19.596], [0.865, 3.625, 23.616], [8.883, 8.868, 21.854], [3.838, 3.769, 18.154], [4.988, 7.151, 20.074], [10.0, 7.12, 22.146], [9.996, 3.62, 22.141], [0.912, 8.864, 21.663], [7.411, 5.369, 23.243], [0.759, 0.341, 15.97], [1.303, 8.873, 19.45], [3.313, 7.127, 23.673], [6.239, 1.792, 19.52], [10.34, 7.045, 19.849], [7.513, 0.134, 19.867], [7.836, 8.812, 18.184], [6.16, 8.866, 21.659], [6.119, 7.12, 23.617], [7.468, 9.739, 14.682], [5.201, 2.29, 17.781], [6.115, 3.623, 23.615], [2.161, 5.375, 23.246], [5.054, 0.112, 19.996], [0.908, 1.869, 21.658], [10.249, 3.656, 20.039], [9.586, 1.675, 15.812], [6.159, 5.37, 21.658], [5.086, 8.445, 17.959], [0.909, 5.369, 21.661], [5.008, 5.479, 18.155], [9.886, 6.948, 16.467], [3.307, 0.126, 23.665], [8.88, 1.868, 21.851], [8.908, 3.627, 16.327], [0.87, 7.12, 23.622], [0.865, 0.125, 23.616], [10.258, 0.1, 20.036], [1.157, 5.252, 19.498], [10.465, 4.991, 17.894], [9.997, 0.119, 22.141], [2.164, 3.304, 19.263], [2.114, 0.3, 19.316], [1.066, 1.694, 19.575], [7.848, 1.76, 17.949], [10.332, 1.795, 18.034], [3.229, 3.331, 16.238], [7.923, 5.386, 18.121], [5.28, 8.436, 16.113], [10.085, 5.071, 15.856], [2.583, 5.574, 17.949], [0.171, 0.25, 14.61], [1.483, 5.407, 15.319], [2.128, 3.634, 14.897], [9.189, 5.561, 14.348], [6.132, 4.786, 14.808], [7.848, 1.356, 14.701], [3.76, 7.011, 18.65], [2.325, 6.963, 16.151], [10.41, 8.982, 17.976], [5.571, 10.078, 15.339], [6.203, 2.168, 15.878], [1.611, 8.18, 15.114]]}, "structure_after_r2SCAN": {"cell_angstrom": [10.5, 10.5, 29.0], "elements": "Si O O Si O O Si O O O O O O O O O O O Si Si O Si O O O O Si Si O O Si O O Si Si O Si O Si Si O O O O Si Si O O O O O O O Si Si O O O Si Si Si O O Si O O O Si O O O Si O Hf Hf O Hf O O O Hf O O Hf O O O O O O Hf Hf Hf O O O O Hf O Hf Hf O O Hf Hf O O Hf O Hf Hf O Hf O Hf O Hf O O O O O Hf O O Hf O O O Hf O O O O O O O O O O O Hf O Hf O O Ti O O O O Ti Ti O O O Ti O Hg O Ti Ti O O Hg O", "tags": "1101100101110010011011110110010001000101000001111001001000110110100010101112221221122122211212112222111212211222211211112211221211212112212211121111111111111111111111", "positions_angstrom": [[4.26, 9.877, 11.496], [3.59, 6.786, 9.768], [6.627, 9.704, 5.47], [9.927, 0.925, 11.143], [7.704, 6.146, 12.375], [6.718, 4.893, 7.664], [4.509, 2.993, 8.377], [5.893, 2.904, 9.206], [7.6, 8.615, 7.762], [2.598, 2.493, 13.279], [5.205, 5.884, 11.644], [7.19, 9.746, 10.065], [5.556, 5.339, 5.327], [1.045, 4.351, 5.988], [4.138, 9.767, 9.898], [8.348, 3.036, 8.327], [1.243, 9.675, 5.601], [7.357, 4.733, 10.27], [1.032, 6.206, 11.215], [0.204, 8.68, 6.377], [4.181, 8.311, 11.956], [7.181, 10.207, 11.62], [3.021, 0.245, 12.029], [0.984, 7.578, 10.301], [4.457, 6.346, 7.446], [8.409, 0.782, 11.708], [3.884, 6.814, 11.359], [7.862, 9.688, 6.547], [9.864, 2.401, 6.29], [0.853, 4.8, 10.384], [4.021, 10.445, 8.487], [7.293, 3.114, 5.879], [2.915, 6.08, 5.354], [0.854, 3.223, 9.944], [3.371, 5.82, 8.509], [4.822, 3.277, 6.798], [7.117, 3.914, 8.908], [10.386, 10.126, 10.252], [1.555, 5.878, 6.243], [6.743, 6.003, 11.083], [3.652, 4.265, 8.926], [3.831, 10.454, 5.366], [1.917, 5.953, 7.824], [3.85, 1.557, 8.576], [6.113, 4.17, 6.325], [2.075, 1.552, 12.074], [6.652, 7.206, 9.991], [10.364, 6.248, 12.316], [5.629, 0.173, 11.894], [1.891, 1.73, 6.219], [5.171, 9.845, 7.505], [2.079, 2.439, 10.702], [8.015, 0.734, 7.035], [0.844, 2.901, 6.724], [9.061, 6.152, 13.258], [9.223, 9.119, 5.869], [2.683, 10.059, 7.651], [0.941, 3.118, 8.337], [-0.004, 8.649, 9.562], [7.585, 8.361, 9.349], [2.395, 0.167, 6.164], [2.492, 6.218, 11.972], [9.035, 7.495, 14.208], [8.362, 2.306, 6.856], [0.545, 1.047, 12.323], [4.749, 7.971, 5.447], [0.517, 7.113, 5.986], [4.431, 6.442, 5.832], [9.077, 7.902, 9.746], [0.293, 8.938, 7.984], [10.032, 2.361, 10.376], [5.069, 9.499, 5.906], [7.409, 9.023, 12.673], [8.809, 2.597, 18.376], [8.79, -0.915, 18.403], [3.5, 7.851, 21.795], [4.617, 6.102, 22.084], [5.982, -0.901, 23.556], [8.693, 9.313, 16.274], [3.498, 4.356, 21.796], [4.615, -0.899, 22.081], [4.771, 2.575, 19.946], [2.268, 6.116, 19.889], [7.28, 7.845, 23.185], [3.5, 0.853, 21.794], [2.312, 7.166, 17.673], [8.75, 4.348, 21.796], [6.026, 0.845, 21.598], [8.425, -0.905, 23.606], [6.719, 7.004, 15.42], [8.814, 6.148, 18.333], [2.032, 7.849, 23.188], [6.32, 4.377, 19.54], [3.176, 2.603, 23.608], [0.361, 2.202, 15.103], [7.308, 2.56, 19.739], [8.424, 2.594, 23.605], [4.614, 2.604, 22.082], [8.429, 6.097, 23.612], [7.277, 0.844, 23.182], [10.304, 8.033, 15.761], [7.367, 6.122, 19.844], [3.936, 6.172, 15.592], [2.029, 0.852, 23.184], [6.182, 7.913, 19.528], [0.733, 2.602, 23.558], [8.751, 7.845, 21.795], [3.709, 2.76, 18.134], [4.866, 6.125, 20.015], [9.869, 6.097, 22.087], [9.865, 2.596, 22.082], [0.78, 7.84, 21.604], [7.28, 4.346, 23.185], [0.693, -0.521, 15.855], [1.169, 7.88, 19.417], [3.181, 6.104, 23.614], [6.117, 0.796, 19.465], [10.219, 6.068, 19.799], [7.383, -0.862, 19.803], [7.706, 7.834, 18.107], [6.028, 7.843, 21.6], [5.988, 6.097, 23.558], [7.392, 8.906, 14.641], [5.055, 1.272, 17.747], [5.983, 2.6, 23.556], [2.029, 4.352, 23.188], [4.926, -0.908, 19.93], [0.776, 0.845, 21.6], [10.111, 2.664, 19.973], [9.513, 0.794, 15.753], [6.027, 4.347, 21.6], [4.98, 7.403, 17.888], [0.777, 4.346, 21.602], [4.89, 4.465, 18.091], [9.696, 6.037, 16.405], [3.175, -0.897, 23.606], [8.749, 0.844, 21.792], [8.8, 2.742, 16.25], [0.738, 6.096, 23.563], [0.734, -0.899, 23.557], [10.129, -0.896, 19.978], [1.024, 4.266, 19.439], [10.32, 4.076, 17.847], [9.865, -0.904, 22.082], [2.019, 2.296, 19.216], [1.981, -0.704, 19.251], [0.936, 0.692, 19.521], [7.718, 0.812, 17.916], [10.212, 0.83, 17.961], [3.125, 2.362, 16.226], [7.78, 4.411, 18.07], [5.183, 7.53, 16.027], [9.919, 4.22, 15.77], [2.473, 4.57, 17.938], [0.036, -0.672, 14.538], [1.328, 4.555, 15.369], [2.008, 2.843, 14.956], [9.187, 4.794, 14.172], [6.061, 3.94, 14.874], [7.744, 0.498, 14.709], [3.651, 6.0, 18.591], [2.23, 6.106, 16.079], [10.289, 8.027, 17.932], [5.497, 9.197, 15.34], [6.075, 1.31, 15.853], [1.48, 7.293, 15.044]]}, "run_times": ["melt and quench of 2 cells with the learned potential PET-MAD, 64 runs (166 atoms): 3,304 to 5,383 s each on 4 vCPUs (AMD EPYC, Intel Xeon).", "r²SCAN relaxation, 123 runs (166 atoms): 114 to 1,283 s each on 16 vCPUs (AMD EPYC, Intel Xeon).", "HSE06 single point, 4 runs (166 atoms): 434 to 530 s each on 16 vCPUs (AMD EPYC)."]}